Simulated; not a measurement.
{"formula": "BiNbO4", "space_group": "P-1", "property": "a calculation that gave no result", "of": {"calculation": "a search for hops corrected by DFT", "settings": {"ion": "O", "by": "vacancy", "directions": 1}}, "method": {"name": "a search for hops corrected by DFT, for the crystal as relaxed in r²SCAN", "program": "UPET 0.3.1, and the DFT code"}, "notes": ["The remaining notes are on the crystal's structure and ground state.", "A real form can lie above another if it is made at high pressure or temperature. DFT can also misrank two forms, as r²SCAN puts rutile above anatase, and hcp Co above bcc.", "With spin–orbit coupling a gap in r²SCAN is usually too narrow, so it needn't be nearer the real one than the gap without."], "caution": "The crystal's structure or ground state is in some doubt; see the notes after the results.", "structure": {"cell": {"a": 5.543, "b": 7.651, "c": 7.973, "alpha": 77.79, "beta": 89.74, "gamma": 92.86}, "sites": [["Bi", "2i", 0.2169, 0.1667, 0.1264], ["Bi", "2i", 0.2651, 0.1219, 0.6282], ["Nb", "2i", 0.255, 0.6747, 0.1779], ["Nb", "2i", 0.2768, 0.6554, 0.6783], ["O", "2i", 0.0386, 0.8442, 0.6472], ["O", "2i", 0.0626, 0.4534, 0.7177], ["O", "2i", 0.0586, 0.894, 0.1765], ["O", "2i", 0.2011, 0.6704, 0.9515], ["O", "2i", 0.3434, 0.6808, 0.4472], ["O", "2i", 0.4209, 0.448, 0.2286], ["O", "2i", 0.4599, 0.1701, 0.8612], ["O", "2i", 0.4943, 0.104, 0.3219]], "relaxed_in": "r²SCAN", "starting_structure": "a measured one from the Crystallography Open Database"}, "ground_state": {"method": "r²SCAN", "program": "dft", "energy_above_hull_meV_per_atom": 8, "magnetic_order": "none"}, "notes_on_the_results": {"notes": ["No barrier is given for O by vacancies, since DFT didn't settle the vacancy in 10 steps from the learned potential's structure. The search ran in the learned potential PET-OMat, in a supercell of 48 atoms that repeats every 9.2 Å, with the crystal's lattice held. The vacancy is made by removing O²⁻, against a uniform background charge. As the potential relaxes it in this supercell, without DFT, the vacancy is lowest at O8. It is 0.13 eV higher at O3, 0.15 eV higher at O7, 0.48 eV higher at O1 and 0.61 eV higher at O4. In r²SCAN, O7 is the lowest, and O8 is 0.06 eV higher, O3 is 0.12 eV higher, O4 is 0.37 eV higher, O1 is 0.40 eV higher and O5 is 0.42 eV higher. As DFT relaxed O3, an atom moved 0.9 Å, so its energy may be another form's. Energies are counted from the vacancy's lowest form, and the potential's values, in the same supercell, are in brackets. Those values and all of the potential's other figures below come from structures that the potential relaxed and DFT didn't. The potential's figures are counted from its own lowest form, which it puts 0.15 eV below the one that is lowest in r²SCAN. The vacancy's hops calculated in r²SCAN are one from O7 to O4, of 2.80 Å along [211], with its saddle at 0.41 eV (0.64); one from O7 to O5, of 2.68 Å, at 0.55 eV (0.87); one from O1 to O5, of 2.83 Å, at 0.70 eV (0.87); one from O4 to O1, of 2.69 Å, at 1.18 eV (0.92). DFT's steps broke off before they had settled the form that is 0.06 eV higher, the saddle at 1.18 eV and the saddle at 0.41 eV, so each of those energies is only the last step's, and is no result. The potential's own energies, on structures that it relaxed and DFT didn't, give 0.92 eV in this supercell. DFT has no energy for the saddle that limits the path, so none of its figures counts as a value. Within one search, any second potential only recalculates the energies, with no atom moved, and its figures aren't given here.", "The remaining notes are on the crystal's structure and ground state.", "The crystal lies 8 meV per atom above another structure of this formula, a measured one (COD 1532718) in space group Pnna.", "Without spin–orbit coupling, a wide gap in r²SCAN of an oxide of Bi is typically within about 10% of the measured edge of absorption."]}, "run_times": {"this_calculation": ["The learned potential PET-MAD, relaxations and nudged elastic bands for a vacancy's hops, then single points of the smaller cell in PET-OMat (47 atoms, at least 19 paths, minima and saddles relaxed again with 287 atoms): 73 min on 16 vCPUs (AMD EPYC).", "The learned potential PET-OMat, relaxations and nudged elastic bands for a vacancy's hops, then single points of the smaller cell in PET-MAD (47 atoms, at least 32 paths, minima and saddles relaxed again with 287 atoms): 34 min on 16 vCPUs (Intel Xeon).", "The learned potential PET-OMat, finite-difference Hessian to precondition DFT's steps, 10 runs (47 atoms): 23 to 35 s each on 4 vCPUs (AMD EPYC), summing to 4.7 min.", "r²SCAN single point, 67 runs (47 atoms, 1 k-point, charged cell): 11 to 17 s each on 4 vCPUs (AMD EPYC), summing to 16 min.", "Together these used 30 vCPU-hours."]}}